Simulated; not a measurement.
{"formula": "Ti4O7", "space_group": "P1", "property": "an insulator's band gap by Slater's half-occupation idea, a semilocal stand-in for GW", "method": {"name": "the DFT-1/2 method, starting from the crystal as relaxed in r²SCAN+U (U = 1.4 eV on Ti)", "program": "VASP 6.6.1; Quantum ESPRESSO 7.5 for the free atoms' tabulated potentials", "in_general": "Ferreira, Marques and Teles's method (2008) adds to PBEsol the change in an atom's potential on losing half an electron, cut off to give the widest gap. It is self-consistent, without spin–orbit coupling. Against Tran and Blaha's measured gaps (2017), ours average 0.3 eV too wide for 32 semiconductors (at worst 1.0), and too narrow for five wide-gap oxides (0.5), seven wide-gap halides (1.0), and copper(I) oxide and halides (0.9). Quantum ESPRESSO's atomic code gives that change in the potential, and VASP the levels. Our own scripts trim the change, add it to the PAW data, choose the shells and radii, and find the band edges.", "caveats": ["The method is poor for magnets. In our tests the gaps of Fe₂O₃, MnO and NiO lay 0.6, 1.6 and 3.3 eV under the measured ones, Cr₂O₃'s wasn't widened, and CoO's and EuO's stayed closed. Both spins have the same correction here, but Doumont, Tran and Blaha (2019) did little better on the first five with one that depends on the spin. It can also err the other way: ferromagnetic GdN got a least direct gap of 1.9 eV, for a measured optical gap of 0.9 (Trodahl et al., 2007)."]}, "notes": ["The method is poor for magnets. In our tests the gaps of Fe₂O₃, MnO and NiO lay 0.6, 1.6 and 3.3 eV under the measured ones, Cr₂O₃'s wasn't widened, and CoO's and EuO's stayed closed. Both spins have the same correction here, but Doumont, Tran and Blaha (2019) did little better on the first five with one that depends on the spin. It can also err the other way: ferromagnetic GdN got a least direct gap of 1.9 eV, for a measured optical gap of 0.9 (Trodahl et al., 2007)."], "structure": {"cell": {"a": 5.651, "b": 6.948, "c": 7.138, "alpha": 63.92, "beta": 71.25, "gamma": 75.47}, "sites": [["Ti", "1a", 0, 0, 0], ["Ti", "1a", 0.0019, 0.9982, 0.5052], ["Ti", "1a", 0.4323, 0.7323, 0.3201], ["Ti", "1a", 0.4498, 0.7482, 0.8139], ["Ti", "1a", 0.5157, 0.2787, 0.6556], ["Ti", "1a", 0.5365, 0.2651, 0.1543], ["Ti", "1a", 0.8978, 0.4734, 0.6713], ["Ti", "1a", 0.9143, 0.467, 0.1715], ["O", "1a", 0.0903, 0.701, 0.4903], ["O", "1a", 0.1259, 0.8873, 0.7602], ["O", "1a", 0.176, 0.2583, 0.7915], ["O", "1a", 0.2561, 0.4642, 0.0498], ["O", "1a", 0.3323, 0.8284, 0.0657], ["O", "1a", 0.3738, 0.0242, 0.3201], ["O", "1a", 0.5115, 0.4273, 0.3369], ["O", "1a", 0.5412, 0.5962, 0.6147], ["O", "1a", 0.6303, 0.9782, 0.6531], ["O", "1a", 0.6876, 0.2038, 0.8976], ["O", "1a", 0.7431, 0.5399, 0.9384], ["O", "1a", 0.802, 0.7434, 0.1792], ["O", "1a", 0.8828, 0.1532, 0.2176], ["O", "1a", 0.9146, 0.3208, 0.4752]], "relaxed_in": "r²SCAN+U (U = 1.4 eV on Ti)", "starting_structure": "a measured one from the Crystallography Open Database"}, "values": {"band_gap_in_PBEsol-1/2_in_eV": null, "excess_of_the_least_direct_gap_over_the_band_gap_in_PBEsol-1/2_in_eV": null}, "notes_on_the_results": {"notes": ["Band gap in PBEsol-1/2, by VASP, on the structure and in the magnetic order that r²SCAN+U gave: not settled, since it ended without a gap, and its open shell may be in other orbitals than the ground state's: it began from free atoms.", "Moments within atomic spheres in PBEsol-1/2: Ti 0.02 to 0.35 μB (r²SCAN+U has 0.03 to 0.61)."]}, "run_times": {"this_calculation": ["VASP, PBEsol-1/2 ground state and band-edge search, with the coarser runs that choose the correction (44 atoms, 48 k-points, spin-polarised): 4.5 h on 60 vCPUs (AMD EPYC)."]}}